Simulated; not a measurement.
{"formula": "La6AsTe3S2", "space_group": "C2/m", "property": "Bader charges", "method": {"name": "r²SCAN+rVV10, with Bader's analysis of the density", "program": "our DFT code", "known_error": "In our tests on over 100 crystals, our DFT code's and VASP's mean charges of an element differed by 0.01 e in the median, and by about 0.3 e at most, in perchlorates, where our DFT code's match a calculation with all the electrons."}, "notes": ["A Bader charge is not an oxidation state: in a salt it's usually smaller, and in an alloy it also counts how the atoms share the space.", "Our own script averages the atoms' charges, and gives any maximum of the density on a bond between two like atoms of a non-metal or metalloid to those atoms.", "Electrons between the atoms, as in an electride, count as an atom's unless the density has a maximum there.", "The values leave out spin–orbit coupling."], "values": {"mean_charges_e": {"La": 1.53, "As": -1.89, "Te": -1.36, "S": -1.61}, "mean_basin_volumes_Å3": {"La": 23.9, "As": 34.3, "Te": 41.7, "S": 29.1}}, "structure": {"cell": {"a": 7.523, "b": 13.029, "c": 7.777, "beta": 108.81}, "sites": [["La", "4i", 0.266, 0, 0.7861], ["La", "8j", 0.2405, 0.1683, 0.2155], ["As", "2a", 0, 0, 0], ["Te", "2d", 0, 0.5, 0.5], ["Te", "4h", 0, 0.1651, 0.5], ["S", "4g", 0, 0.3329, 0]], "relaxed_in": "r²SCAN+rVV10", "starting_structure": "a calculated one from the Alexandria database"}, "ground_state": {"method": "r²SCAN+rVV10", "program": "our DFT code", "energy_above_hull_meV_per_atom": 6, "magnetic_order": "none"}, "run_times": {"this_property": ["Our DFT code, r²SCAN+rVV10 single point with Bader charges (12 atoms, 256 k-points): 28 s on 16 vCPUs (AMD EPYC)."]}}